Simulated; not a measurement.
{"formula": "K2VCl4", "space_group": "I4/mmm", "property": "band gap", "method": {"name": "HSE06, without phonons or spin–orbit coupling", "program": "dft", "known_error": "In our tests on 44 magnetic insulators of 3d metals, HSE06 missed the measured gap, mostly an edge of absorption, by 0.7 eV on average, and was usually too wide."}, "notes": ["Whether the gap is direct is judged in the zone of the magnetic cell, which is twice as large as the crystal's primitive cell and folds its bands.", "Excitations within a partly filled d shell can absorb light far below this gap.", "The remaining notes are on the crystal's structure and ground state.", "r²SCAN+U+rVV10 can choose the wrong magnetic order, or give one to a crystal that really has none."], "structure": {"cell": {"a": 4.895, "c": 15.473}, "sites": [["K", "4e", 0, 0, 0.359], ["V", "2a", 0, 0, 0], ["Cl", "4c", 0, 0.5, 0], ["Cl", "4e", 0, 0, 0.1615]], "relaxed_in": "r²SCAN+U+rVV10 (U = 1 eV on V)", "starting_structure": "a calculated one from the Alexandria database"}, "values": {"band_gap_eV": 4.0, "gap_type": "indirect", "least_direct_gap_eV": 4.05, "sizes_of_the_largest_moments_within_atomic_spheres_μB": {"V": 2.47}}, "ground_state": {"method": "r²SCAN+U+rVV10", "program": "dft", "energy_above_hull_meV_per_atom": 24, "band_gap_eV": 2.89, "magnetic_order": "antiferromagnetic"}, "run_times": {"this_property": ["HSE06 single point with band energies (14 atoms, 3×3×3 k-mesh, bands at 6 k-points, spin-polarised): 24 s on 16 vCPUs (Intel Xeon)."]}}